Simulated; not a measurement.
{"what": "Modifying a surface, as before an etch: O replaced by 2 Br, on bare MgO(100)", "coverage": "1 exchange in the cell, which is 0.7 per nm², or 1/16 for each (1×1) cell of the unreconstructed face", "series": "The coverage changes, through 1, 4 and 8 in the cell.", "method": "Plane-wave PAW DFT in our DFT code, with a smooth cutoff centred on 570 eV, a Γ-centred 2×2 mesh, a dipole correction, and Gaussian smearing of 0.02 eV, extrapolated to zero. Slabs and gases were relaxed in r²SCAN+rVV10. RPBE, rev-vdW-DF2 and HSE06 are single points on the r²SCAN+rVV10 structures and lattice, and of those only rev-vdW-DF2 has dispersion. The cell keeps the untreated lattice, so a modified layer can be strained. Energies have no zero-point, thermal or spin–orbit terms, and none is a barrier. Each slab's energy had a search for lower electronic states, spin-polarised ones included (a lighter one in HSE06). Each gas is the lowest of a few shapes, in each functional's own lowest spin, which needn't be the measured ground state.", "starting_surface": "Mg₄₈O₄₈, over 140.8 Å². The slab was cut from the bulk crystal, with 3 planes, of which the lowest is held. Its back is bare and relaxed.", "search": "Basin hopping with short anneals, on the learned potentials PET-MAD-XS and PET-MAD-S (1.6), which have no spin, tried 6,165 structures, with the added atoms on the surface, in its bonds and beneath it. The lowest structures at a neighbouring coverage (after a further search) and with other added elements were also tried here, first on a learned potential. The surface's own atoms could move, but none was added or lost beyond the exchange, which fixes only the net composition. A structure didn't count if a molecule had come off, if two like added atoms had bonded, if one lay among the held atoms, or if it stood over 6 Å above the starting top. DFT calculated 5 of them and relaxed 5, with PET-MAD-S choosing the optimiser's steps. The lowest in this cell needn't be the real surface's form, nor one that it can reach.", "known_errors": "This surface's values haven't been checked against measurements. On elemental metals, r²SCAN+rVV10 overbound 14 measured adatoms by a mean 12% of their bonds (0.41 eV), and RPBE erred by 5%. Against nine measured enthalpies of reactions among main-group gases, the bare electronic energies were off by a mean 2% (0.16 eV) in r²SCAN+rVV10, 8% in RPBE, 5% in rev-vdW-DF2 and 2% in HSE06. Against four of tungsten's fluorides, which also lack spin–orbit coupling, r²SCAN+rVV10 overbound by a mean 7% (0.9 eV). Removal energies haven't been checked against measurements, and aren't etch rates. They can jump by several eV between coverages, with how well the hole heals. Of about 1,600 whose remaining atoms another calculation also reached, a fifth were over 10% lower with the rest in its lowest known form. RPBE's removal energies can be far below the others'. In one test each on Si, TiN and HfO₂, relaxing the slabs in RPBE at its own volume raised them by 1, 5 and 19% (up to 0.65 eV), which closed under a fifth of that difference. A second search, twice as hard and from another seed, ended over 0.05 eV a cell above or below the first in 3 of 78 plain overlayers, and in 33 of 76 rebuilt layers. Those 33 differed by a median 3% of the mean reaction energy (0.04 eV), and four by over 10%. On the same structures and one k-point, VASP differed from our DFT code by a mean 0.7% in both 173 reaction energies (0.01 eV) and 100 removal energies (0.03 eV).", "lowest_structure_in_r²SCAN+rVV10": "The added atoms lie on the surface, and break none of its back bonds.", "reaction_energies_eV (negative is downhill)": [{"reaction": "O(surface) + 2 HBr(g) → 2 Br(surface) + H₂O(g)", "mean_from_the_starting_surface": {"r²SCAN+rVV10": -0.97, "RPBE": -0.46, "rev-vdW-DF2": -0.71, "HSE06": -0.84}, "methods_on_its_sign": "they agree"}, {"reaction": "O(surface) + Br₂(g) → 2 Br(surface) + 1/2 O₂(g)", "mean_from_the_starting_surface": {"r²SCAN+rVV10": 0.47, "RPBE": 0.95, "rev-vdW-DF2": 0.83, "HSE06": 0.69}, "methods_on_its_sign": "they agree"}], "taking_off_an_atom": {"about": "The energy to take one atom of the surface into the gas, alone or with ligands from within 5 Å. PET-MAD-S ranked up to 12 unlike atoms that have enough within that reach, mostly with only their own and the nearest others, and DFT relaxed what the easiest of those left behind. That had no further search, so each value is an upper bound on its reaction's energy in this cell. A lone atom was taken from a modified site. Bonds and moves are net changes, since a like atom can drop into the hole. Only these products were tried.", "from_this_surface": [{"leaves_as": "MgBr₂(g)", "its_unpaired_electrons_in_r²SCAN+rVV10": 0, "energy_eV": {"r²SCAN+rVV10": 5.78, "RPBE": 4.04, "rev-vdW-DF2": 5.14, "HSE06": 4.98}, "methods_on_the_sign": "they agree", "bonds_cut": {"Mg–O": 4, "Mg–Br": 4}, "its_ligands": "It had 2 of its 2 ligands already.", "atoms_tried": 4, "largest_move_of_the_rest_Å": 0.26}]}, "the_modified_layer": {"about": "All in r²SCAN+rVV10, as means over each group. For the surface's own atoms, two numbers are the values before and after the modification. Bonds are judged by distance. A back bond joins two of the starting surface's atoms, other than H and terminal groups, and counts as broken once it's 25% longer or another atom has gone into it. ICOHP (more negative for a stronger covalent bond, and not a bond energy) and the bond order ICOBI come from our DFT code's own, still provisional projection, and compare only between bonds of the same elements. Bader's charges are left out where their basins are in doubt. Löwdin's depend on the projection, and show only trends.", "added_atoms": [{"atoms": "1 Br, bonded to 2 Mg", "height_over_those_Å": 2.39, "Bader_charge_e": -0.88, "Löwdin_charge_e": -0.74, "Br–Mg": {"length_Å": 2.772, "range_Å": [2.68, 2.87], "ICOHP_eV": -1.04, "ICOBI": 0.16}}, {"atoms": "1 Br, bonded to 4 Mg", "height_over_those_Å": 1.41, "Bader_charge_e": -0.89, "Löwdin_charge_e": -0.6, "Br–Mg": {"length_Å": 2.704, "range_Å": [2.66, 2.73], "ICOHP_eV": -0.99, "ICOBI": 0.13}}], "lowest_and_highest_added_atom_over_the_starting_top_Å": [1.49, 2.62], "mean_distance_to_the_nearest_like_added_atom_Å": {"Br": 4.0}, "the_surface's_atoms": [{"atoms": "4 Mg, bonded to 1 Br of the added atoms", "rise_Å": 0.09, "Bader_charge_e": [1.74, 1.74], "change_of_Löwdin_charge_e": -0.02, "back_bonds_an_atom": {"before": 5.0, "kept": 4.2, "lost_in_the_exchange": 0.8}, "kept_back_bonds": {"to": "O", "length_Å": [2.094, 2.093], "ICOHP_eV": [-1.36, -1.37], "ICOBI": [0.16, 0.16]}}, {"atoms": "1 Mg, bonded to 2 Br of the added atoms", "rise_Å": 0.34, "Bader_charge_e": [1.74, 1.74], "change_of_Löwdin_charge_e": -0.04, "back_bonds_an_atom": {"before": 5.0, "kept": 4.0, "lost_in_the_exchange": 1.0}, "kept_back_bonds": {"to": "O", "length_Å": [2.094, 2.163], "ICOHP_eV": [-1.36, -1.23], "ICOBI": [0.159, 0.149]}}], "broken_back_bonds_in_the_cell": 0}, "levels_eV": {"about": "The edges are the highest filled and lowest empty levels on the mesh, from the vacuum over the top face. The whole slab's are often states of its untreated back, so the upper half's take only levels with a third or more of their weight above about the starting slab's middle, and can jump by 1 eV or more as a level crosses that share. They are a thin slab's, which may be surface states, and aren't the bulk's ionisation energy or electron affinity.", "edges": {"r²SCAN+rVV10": {"before": {"whole_slab": [-5.46, -1.36], "upper_half": [-5.46, -1.36]}, "after": {"whole_slab": [-5.79, -2.55], "upper_half": [-5.78, -1.92]}}, "HSE06": {"before": {"whole_slab": [-6.11, -1.23], "upper_half": [-6.11, -1.23]}, "after": {"whole_slab": [-6.29, -2.45], "upper_half": [-6.29, -1.82]}}}, "rise_of_the_vacuum_level_over_the_held_atoms'_potential": {"r²SCAN+rVV10": 1.27, "RPBE": 1.25, "rev-vdW-DF2": 1.21, "HSE06": 1.31}}, "other_structures": {"others_that_r²SCAN+rVV10_relaxed_to_within_0.01_to_0.2_eV_a_cell": 2, "some_with_other_sites_or_bonds (which needn't be the next lowest)": [{"r²SCAN+rVV10_energy_above_this_one_eV_a_cell": 0.0, "added_atoms": "1 Br bonded to 1 Mg; 1 Br bonded to 4 Mg. Broken bonds of the surface's own: 0."}]}, "structure": {"about": "Relaxed in r²SCAN+rVV10, in Cartesian Å, and without its 32 deepest atoms.", "cell": [[11.866, 0.0, 0.0], [0.0, 11.866, 0.0], [0.0, 0.0, 24.0]], "added": ["Br 9.92 9.03 8.87", "Br 1.52 7.36 7.74"], "others": ["Mg 11.61 9.04 6.54", "Mg 8.86 8.91 6.42", "O 1.46 10.35 6.27", "Mg 3.06 9.02 6.26", "Mg 3.08 5.80 6.25", "O 4.46 10.41 6.24", "Mg 11.72 5.80 6.24", "O 4.47 4.41 6.24", "O 4.43 1.48 6.24", "O 4.42 7.41 6.23", "O 10.34 4.40 6.23", "O 7.40 1.48 6.23", "O 7.40 4.44 6.23", "O 7.39 7.40 6.23", "O 1.47 4.45 6.23", "O 1.46 1.48 6.23", "O 7.38 10.39 6.23", "O 10.36 1.49 6.22", "Mg 8.87 5.94 6.21", "Mg 8.87 11.86 6.21", "Mg 2.94 0.02 6.21", "Mg 5.93 11.87 6.21", "Mg 5.95 8.90 6.21", "Mg 5.93 2.95 6.20", "Mg 5.96 5.93 6.20", "Mg 8.87 2.95 6.20", "Mg 2.95 2.93 6.20", "Mg 11.84 2.93 6.20", "Mg 11.83 0.02 6.19", "O 10.41 7.36 6.18", "O 10.34 10.47 6.13", "O 2.92 8.86 4.18", "O 2.92 5.96 4.18", "Mg 1.43 10.36 4.17", "O 0.02 5.94 4.16", "Mg 10.36 7.44 4.16", "Mg 4.44 7.41 4.14", "O 0.01 8.86 4.14", "Mg 1.46 4.44 4.14", "Mg 7.42 10.37 4.13", "Mg 7.42 7.43 4.13", "O 2.95 11.85 4.13", "Mg 10.35 10.37 4.12", "O 5.90 8.89 4.12", "Mg 4.44 1.47 4.12", "O 5.91 5.92 4.12", "Mg 7.40 4.44 4.12", "O 2.95 2.97 4.12", "Mg 4.45 10.39 4.12", "O 8.88 8.89 4.12", "O 8.88 5.92 4.12", "Mg 10.35 1.47 4.12", "O 11.85 2.97 4.12", "O 5.91 11.86 4.12", "O 5.91 2.96 4.11", "Mg 4.45 4.43 4.11", "Mg 7.40 1.47 4.11", "Mg 10.35 4.43 4.11", "O 8.88 2.96 4.11", "Mg 1.46 1.47 4.11", "O 11.86 0.00 4.11", "O 8.87 0.01 4.10", "Mg 1.44 7.42 4.00"]}, "run_times": ["r²SCAN+rVV10 relaxation of the starting surface in our DFT code, with other functionals' single points (96 atoms): 592 s on 16 vCPUs (AMD EPYC).", "r²SCAN+rVV10 relaxations of a gas in our DFT code, with other functionals' single points, 5 runs (2 to 3 atoms): 143 to 800 s each on 8 vCPUs (AMD EPYC).", "relaxations with the treatment undone, on the learned potential PET-MAD-S (1.6): 132 s on 16 vCPUs (AMD EPYC 9755).", "HSE06 single points in our DFT code, from r²SCAN+rVV10's states (96 atoms): 1,001 s on 32 vCPUs (AMD EPYC 9755).", "basin hopping on the learned potentials PET-MAD-XS and PET-MAD-S (1.6), 3 runs (97 atoms): 900 to 1,411 s each on 16 vCPUs (AMD EPYC, Intel Xeon).", "r²SCAN+rVV10 relaxations of a coverage's candidates in our DFT code, with other functionals' single points (97 atoms): 873 s on 16 vCPUs (AMD EPYC).", "relaxations with a learned potential, and not DFT, 2 runs (97 atoms): 1 to 2 s each on one shared H100.", "r²SCAN+rVV10 relaxations of the surfaces that products leave behind, in our DFT code, with other functionals' single points (94 atoms): 1,577 s on 16 vCPUs (Intel Xeon).", "HSE06 single points in our DFT code, from r²SCAN+rVV10's states (97 atoms): 68 s on one H100."]}